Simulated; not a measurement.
{"property": "capture of carriers at a defect's level", "host": "monoclinic HfO₂", "formula": "HfO2", "space_group": "P2_1/c", "defect": "S on a site of O next to an interstitial F", "symbol": "S_O–F_i", "level": "(+3/+2)", "lies_on": "site 2 of O's 2 kinds (3 Hf at a mean 2.08 Å in the crystal)", "series": ["Capture at the levels of S_O–F_i in monoclinic HfO₂", "Capture at the (+3/+2) level of S_O in monoclinic HfO₂, alone and with a neighbouring defect", "Capture at the (+3/+2) level of F_i in monoclinic HfO₂, alone and with a neighbouring defect"], "method": "Every value is calculated by DFT, and not measured, in our plane-wave PAW DFT code. Each is under its method's name: the screened hybrid HSE06; DD-r²SCAN, which is r²SCAN with a share of 1/ε∞ = 0.22 of unscreened exact exchange; the middle-range hybrid HISS; or plain r²SCAN, whose gap is too narrow. The cell has 144 sites, on r²SCAN's lattice, with one mean-value k-point and smooth cutoffs centred on 510 eV (HSE06 and HISS) and 570 eV (DD-r²SCAN and r²SCAN). Each charge's start came from a search of many sites, shapes and spins in r²SCAN and HSE06, on an earlier build. HSE06 relaxed those starts. To find two states that a downhill path joins, one charge's structure is then given the other charge and relaxed. Each method relaxed both states at those spins, and followed each along the line through the minima, with closed shells kept unpolarised. Lower electronic states were searched for at both minima's structures, and not at the other points. The points take a looser SCF tolerance than the default, which moved a test's energy by under 0.2 meV. Where the carrier leaves its orbital on the defect, the difference of the two curves is extended as a straight line. Levels have Kumagai and Oba's correction (Phys. Rev. B 89, 195205), and count from that method's own band edges. The ions beyond the cell are added, as a second vibration that a point charge displaces, to the relaxation energies, Huang–Rhys factors, light, barriers and cross-sections. Cross-sections follow Alkauskas, Yan and Van de Walle (Phys. Rev. B 90, 075202), on each method's anharmonic curves. All take HSE06's electron–phonon coupling with the bands within 26 meV of the edge, uncorrected for the cell's charge, and a point charge's Sommerfeld factor at HSE06's harmonic mean mass. That analysis is by our own code. There is no spin–orbit coupling, dispersion term, vibrational entropy or narrowing of the gap by vibrations.", "lab_check": {"result": "This kind missed most of the marks that were set before it was compared with measurements. Only its levels passed. The figures are HSE06's, mostly for Si, Ge and GaN, and no gate oxide or silicon nitride was checked.", "levels": "Passed in HSE06 and DD-r²SCAN, and missed in the other two. 55 of 57 were found, and missed by 0.13 eV on average (10% of the gap), and by up to 0.67. DD-r²SCAN's missed by 0.13, HISS's by 0.18 and r²SCAN's by 0.28. Differences within a host missed by 0.14 eV, which is 90% of their mean size, though those over 0.2 eV had the right sign in 93% of pairs. The only three in oxides (Ga₂O₃ and ZnO) were all about 0.4 eV too shallow (34 to 71% of their depth). HSE06's gaps of GaN and AlN are 8% too narrow, and the other hybrids' 5 to 16% too wide. Oxides' gaps may be further off.", "relaxation_energies": "Missed. 20 were too large by 0.17 eV on average (53% of the measured mean), as an offset and not a factor, and the other hybrids' were larger still. In GaN about 0.07 eV of that comes from how the measured ones are defined. Changes within a host were good to 28%, and those over 0.1 eV had the right sign in 96% of pairs. Ten phonon energies were 37% too low, largely as they leave out the ions beyond the cell.", "light": "Missed. All 16 energies were too low, by 0.45 eV on average (17%; DD-r²SCAN's missed by 12% and HISS's by 11%) and by up to 1.3 in ZnO, though changes over 0.2 eV within a host all had the right sign. Ten widths in GaN were within 11% on average, but their order was unreliable.", "cross_sections": "Missed badly. 30 of 44 got a value. The 16 that release under three times their relaxation energy were off by a median factor of 10, and by up to 10⁵. The other 14 were off by a median factor of about 6,000, and by up to 10¹⁰ or more, nearly all too low, as were all 7 at attractive centres.", "barriers": "Missed. The cross-sections' own had a value for only 11, which missed by 0.02 eV on average, or as much as their size. Of the 16 classical barriers on the curves, 8 were under 0.1 eV, and the rest were 0.12 to 2.3 eV. So a high barrier or a small cross-section here doesn't show that the real capture is slow."}, "known_error": "A random sample, of 69 levels of 25 defects, was repeated in HSE06 in a cell about twice as large, at one k-point. In gaps over 2 eV the levels moved by 0.3% of the gap on average, the relaxation energies by 1.5% of their mean and the barriers by 5% of theirs. In narrower gaps those were 1.3%, 7% and 27%, the last mostly in a few cases. Cross-sections typically moved under twofold, but at worst by over 10⁵ (in Ge). By the later, fuller set of those repeats, about one in nine distances between the minima, and one in seven Huang–Rhys factors, moved by 10% or more. Searching 26 crossings in all coordinates changed their barriers by about 20% of their mean, and lowered 5 by over 0.1 eV. In a small cell, VASP's HSE06 repeated 172 sums of the two relaxation energies to 0.3% of their mean in the wider gaps, and to 0.5% in the narrower. In one more it ended in another electronic state, and was 55% higher. A barrier that rests on an extended curve is rough. Searching 61 defects again, with three times the random moves, found a lower state at 7 of their 183 stable charges (4%).", "definitions": "Q is the mass-weighted distance along the straight line from the higher charge's minimum (x = 0) to the lower's (x = 1). A charge's relaxation energy is its energy at the other's structure above its own minimum. Its phonon energy is from the cell's curvature along Q about that minimum, and its Huang–Rhys factor counts the phonons in its relaxation. A barrier on the curves is the least classical energy at which the two states meet, with the carrier at its band's edge. Tunnelling or a crossing off the line can make a real activation energy far lower, and a repulsive centre's field adds to it. Marcus's is (released − λ)²/4λ, for the mean relaxation energy λ, where the two are within twofold. A capture is inverted if it releases more than the final charge's relaxation energy. Light's energies are vertical ones, between the level and that band's edge. They're given where they lie in the gap and both charges keep the carrier on the defect, and don't show that it glows. A width is at half height, for a Gaussian. It takes one vibration along the line for all those in the cell, and so is narrower than they would give wherever soft and stiff ones both take part. A cross-section is for direct capture by many phonons alone, into one final structure, and is the coefficient over √(3kT/m), with the density-of-states mass. It leaves out capture through excited or hydrogen-like states, other vibrations, Auger capture and light, so a real one can be far larger. The carrier is taken to be in its band, though many oxides trap holes by themselves. A host's atom between the sites, with an empty site beside it, has sometimes just swung aside by about 1 Å, with its bonds whole. A small v is a vacancy.", "notes_with_values_in_HSE06_unless_they_name_another_method": ["In this host HSE06 traps a hole with no defect, about 0.11 eV from its band's edge. So a defect binds one only by as much as its level is deeper than that.", "Some of these results are doubtful; see the notes after them."], "band_gap_eV": {"HSE06": 5.72, "DD-r²SCAN": 6.58, "HISS": 6.58, "r²SCAN": 4.59}, "level_above_valence_band_eV": {"HSE06": 1.52, "DD-r²SCAN": 1.89, "HISS": 2.12, "r²SCAN": 0.6}, "distance_between_the_minima_u½Å": {"HSE06": 7.67, "DD-r²SCAN": 7.58, "HISS": 7.51, "r²SCAN": 7.53}, "longest_move_of_an_atom_Å": {"HSE06": 0.83, "DD-r²SCAN": 0.83, "HISS": 0.85, "r²SCAN": 0.81}, "part_of_each_relaxation_energy_from_ions_beyond_the_cell_eV": 0.28, "states": [{"charge": 3, "net_spin_μB": 0, "structure_in_HSE06": "One S lies between the sites, with 2 O at 1.59 to 1.62 Å and 4 Hf at 2.49 to 3.17 Å. One F lies 0.77 Å from a 3-fold site of O, with 3 Hf at 2.14 to 2.42 Å, 5 O at 2.45 to 2.70 Å and 1 S at 2.46 Å. Those two atoms are 2.46 Å apart.", "relaxation_energy_eV": {"HSE06": 1.27, "DD-r²SCAN": 1.36, "HISS": 1.61, "r²SCAN": 0.89}, "phonon_energy_meV": {"HSE06": 68, "DD-r²SCAN": 69, "HISS": 72, "r²SCAN": 62}, "Huang_Rhys_factor": {"HSE06": 18.0, "DD-r²SCAN": 19.0, "HISS": 22.0, "r²SCAN": 13.0}}, {"charge": 2, "net_spin_μB": 1, "structure_in_HSE06": "One S lies between the sites, with 1 O at 1.64 Å and 4 Hf at 2.44 to 3.09 Å. One F lies 0.72 Å from a 3-fold site of O, with 3 Hf at 2.17 to 2.34 Å, 5 O at 2.43 to 2.67 Å and 1 S at 2.50 Å. Those two atoms are 2.50 Å apart.", "relaxation_energy_eV": {"HSE06": 3.05, "DD-r²SCAN": 3.16, "HISS": 3.25, "r²SCAN": 2.99}, "phonon_energy_meV": {"HSE06": 28, "DD-r²SCAN": 28, "HISS": 29, "r²SCAN": 28}, "Huang_Rhys_factor": {"HSE06": 100.0, "DD-r²SCAN": 100.0, "HISS": 110.0, "r²SCAN": 100.0}}], "electron_capture": {"reaction": "S_O–F_i(+3) + e⁻ → S_O–F_i(+2)", "centre": "attractive", "energy_released_eV": {"HSE06": 4.2, "DD-r²SCAN": 4.69, "HISS": 4.45, "r²SCAN": 3.99}, "emitted_light_eV": {"HSE06": 1.15, "DD-r²SCAN": 1.53, "HISS": 1.21, "r²SCAN": 0.99}, "its_width_at_0_K_eV": {"HSE06": 0.48, "DD-r²SCAN": 0.49, "HISS": 0.49, "r²SCAN": 0.47}, "absorbed_light_that_frees_the_carrier_eV": {"HSE06": 5.46, "DD-r²SCAN": 6.05, "HISS": 6.07}, "doubts_on_the_cross_section": "In HSE06, DD-r²SCAN, HISS and r²SCAN the curves cross close to the minimum at which the coupling was taken, where a coupling that is linear in the move vanishes, so the cross-section may be off tenfold or more, mostly by being too small. An attractive centre often captures much faster through its hydrogen-like states.", "direct_multiphonon_cross_section_at_300_K_cm²": {"HSE06": 4.8e-20, "DD-r²SCAN": 1.9e-22, "HISS": 3.2e-20, "r²SCAN": 3.7e-19}, "its_range_among_the_hybrids_in_decades": 2.4, "in_HSE06": {"coupling_eV_per_u½Å": 0.007, "coupling_taken_at": "S_O–F_i(+3)", "Sommerfeld_factor_at_300_K": 31.0, "coefficient_at_300_K_cm³_per_s": 4.5e-13, "cross_section_cm²": {"150 K": 5.3e-20, "450 K": 7.9e-20}, "its_activation_energy_near_300_K_eV": 0.02}}, "hole_capture": {"reaction": "S_O–F_i(+2) + h⁺ → S_O–F_i(+3)", "centre": "repulsive", "energy_released_eV": {"HSE06": 1.52, "DD-r²SCAN": 1.89, "HISS": 2.12, "r²SCAN": 0.6}, "barrier_on_the_curves_eV": {"HSE06": 0.06, "DD-r²SCAN": "not found, as the level stops moving", "HISS": "not found, as the level stops moving", "r²SCAN": 0.08}, "emitted_light_eV": {"HSE06": 0.26, "DD-r²SCAN": 0.53, "HISS": 0.51}, "absorbed_light_that_frees_the_carrier_eV": {"HSE06": 4.57, "DD-r²SCAN": 5.05, "HISS": 5.37, "r²SCAN": 3.59}, "doubts_on_the_cross_section": "The coupling along the line is very weak, as it is where symmetry forbids it, so other vibrations, or a band just past the edge, may carry the capture. A point charge overstates the repulsion of so heavy or weakly screened a carrier.", "direct_multiphonon_cross_section_at_300_K_cm²": {"HSE06": 3.3e-21, "r²SCAN": 4.5e-21}, "in_HSE06": {"coupling_eV_per_u½Å": 0.0026, "coupling_taken_at": "S_O–F_i(+3)", "Sommerfeld_factor_at_300_K": 6.9e-06, "coefficient_at_300_K_cm³_per_s": 2.2e-14, "cross_section_cm²": {"150 K": 8.5e-23, "450 K": 2e-20}, "its_activation_energy_near_300_K_eV": 0.12}}, "agreement_between_methods": {"the_level_lies": {"in the gap's lower half": "HSE06, DD-r²SCAN, HISS and r²SCAN"}, "the_lower_barrier_on_the_curves_is": {"the hole's": "HSE06 and r²SCAN"}, "the_electron's_capture_is": {"inverted": "HSE06, DD-r²SCAN, HISS and r²SCAN"}, "the_hole's_capture_is": {"inverted": "HSE06, DD-r²SCAN and HISS", "not inverted": "r²SCAN"}, "range_of_λ_among_the_hybrids_as_percent_of_its_mean": 12}, "atoms_in_HSE06": {"orbital_that_takes_the_carrier": "By Löwdin's projections at x = 0.43 and one k-point, which can make like atoms differ, it has 50% on S1 (mostly p), 17% on O2 (mostly p), 9% on O7 (mostly p) and 6% on O1 (mostly p), and 2% on the half of the atoms that is furthest from the defect.", "bonds_and_near_distances_that_change_most_Å_from_+3_to_+2": ["O2–S1 1.621 → 3.073", "O2–Hf6 3.275 → 2.280", "Hf2–S1 3.170 → 3.625", "Hf4–S1 2.774 → 3.133", "S1–O7 2.63 → 2.27", "Hf5–S1 3.301 → 3.634", "Hf4–O2 2.389 → 2.144"], "columns": "atom | place at x = 0, in Å from the defect's middle | move to x = 1, in Å | moments at x = 0 and 1, in μB | Bader charges likewise", "nearest_atoms": ["S1 | -0.26 -1.00 0.67 | 0.26 0.29 0.55 | 0.00 0.47 | 1.23 0.42", "F1 | 0.26 1.00 -0.67 | 0.03 -0.07 0.01 | 0.00 0.05 | -0.81 -0.81", "O1 | 0.47 -2.41 0.71 | -0.07 0.18 -0.01 | 0.00 0.07 | -1.34 -1.30", "O2 | -1.29 -1.40 -0.52 | -0.53 -0.44 -0.47 | 0.00 0.01 | -1.35 -1.41", "Hf1 | -1.24 2.05 0.44 | -0.01 -0.04 0.00 | 0.00 0.02 | 2.79 2.79", "Hf2 | -0.73 -0.18 -2.36 | -0.04 -0.11 0.06 | 0.00 0.01 | 2.77 2.79", "Hf3 | 2.04 -0.57 -0.19 | -0.03 -0.02 0.03 | 0.00 0.02 | 2.67 2.69", "O3 | 0.50 1.18 -3.10 | -0.04 -0.05 0.03 | 0.00 0.00 | -1.33 -1.34", "O4 | -2.19 0.87 -1.24 | 0.00 -0.05 0.04 | 0.00 0.00 | -1.40 -1.41", "O5 | -2.40 -1.90 1.65 | 0.02 0.05 -0.02 | 0.00 0.00 | -1.39 -1.40", "O6 | 0.48 3.10 0.74 | 0.01 -0.04 0.00 | 0.00 0.00 | -1.34 -1.35", "O7 | 0.11 -1.41 3.24 | -0.10 -0.10 0.11 | 0.00 0.24 | -1.35 -1.24", "O8 | 0.99 -1.28 -1.84 | -0.04 -0.05 0.04 | 0.00 0.00 | -1.36 -1.36", "O9 | 2.88 0.88 -1.32 | -0.01 -0.03 0.00 | 0.00 0.00 | -1.37 -1.38", "Hf4 | -1.34 -3.55 0.52 | -0.01 0.14 -0.14 | 0.00 0.01 | 2.73 2.76", "Hf5 | -3.49 -0.70 0.05 | 0.07 -0.03 -0.07 | 0.00 0.00 | 2.76 2.77", "O10 | -3.91 -1.38 -1.84 | -0.22 0.03 -0.08 | 0.00 0.00 | -1.38 -1.36", "Hf6 | -3.06 -2.96 -2.80 | 0.07 0.09 0.14 | 0.00 0.00 | 2.77 2.78"]}, "curves_in_HSE06": {"columns": "x | Q in u½Å | the cell's energy in eV above its own minimum, of S_O–F_i(+3) | of S_O–F_i(+2). Brackets mark a point that the curve leaves out, as one charge's electrons are changing their state there or before it, and a dash one that wasn't obtained.", "points": ["-0.23 | -1.77 | 2.673 | (6.294)", "-0.18 | -1.42 | 1.449 | (4.959)", "-0.13 | -1.01 | 0.613 | 3.961", "-0.11 | -0.84 | 0.389 | 3.657", "0.00 | 0.00 | 0.000 | 2.764", "0.14 | 1.10 | 0.306 | 2.059", "0.29 | 2.19 | 0.800 | 1.471", "0.43 | 3.29 | 1.156 | 1.026", "0.57 | 4.38 | 1.285 | 0.658", "0.71 | 5.48 | 1.229 | 0.334", "0.86 | 6.57 | 1.087 | 0.095", "1.00 | 7.67 | 0.984 | 0.000", "1.18 | 9.05 | 1.105 | 0.201", "1.30 | 9.98 | 1.480 | 0.648", "1.42 | 10.89 | 2.216 | 1.459", "1.53 | 11.71 | 3.358 | 2.672"]}, "host_crystal": {"primitive_cell_Å": ["5.1136 0.0000 -0.0068", "0.0000 5.1816 0.0000", "-0.8647 0.0000 5.2237"], "supercell_matrix": [[-1, 2, -1], [1, 2, 1], [2, -1, -1]], "nearest_image_Å": 12.4, "means_over_directions_in_r²SCAN": {"optical_permittivity": 4.55, "static_permittivity": 17.6, "mean_longitudinal_optical_phonon_meV": 83}, "masses_of_one_band_and_valley_in_HSE06": {"electron": {"density_of_states": 1.6, "harmonic_mean": 1.3}, "hole": {"density_of_states": 3.1, "harmonic_mean": 2.7}}}, "notes_on_the_results": {"notes_with_values_in_HSE06_unless_they_name_another_method": ["In S_O–F_i(+3), S has left its site.", "The search for starts, in HSE06 or r²SCAN, met a state well under its own lowest S_O–F_i(+3), at this charge or another, in which the host had rearranged further or another defect had formed. That state wasn't taken as a start.", "In S_O–F_i(+2), S has left its site.", "The search for starts, in HSE06 or r²SCAN, met a state well under its own lowest S_O–F_i(+2), at this charge or another, in which the host had rearranged further or another defect had formed. That state wasn't taken as a start.", "In HSE06, DD-r²SCAN, HISS and r²SCAN a curve has a hump between the minima, so the straight line is a poor path, and its barriers, phonon energies and cross-sections may be far off.", "In DD-r²SCAN and HISS the level stops moving along the line before it reaches the valence band. An excited state, which an extended curve may follow, or other motions could still take it there, so this doesn't show that holes are captured slowly."]}, "run_times": ["HSE06 relaxation and search for lower electronic states in our DFT code, 3 runs (145 atoms): 34 to 55 s each on one H100.", "HSE06 in our DFT code: both charges' relaxations, the points of both curves, and the searches for lower electronic states (145 atoms): 412 s on one H100.", "HSE06 relaxation of the perfect supercell, and band edges in the primitive cell, in our DFT code (144 atoms): 19 s on one H200.", "HSE06 electron–phonon couplings with the band edges in our DFT code (145 atoms): 66 s on one H100.", "DD-r²SCAN in our DFT code: both charges' relaxations, the points of both curves, and the searches for lower electronic states (145 atoms): 453 s on one H100.", "DD-r²SCAN relaxation of the perfect supercell, and band edges in the primitive cell, in our DFT code (144 atoms): 26 s on one H200.", "HISS in our DFT code: both charges' relaxations, the points of both curves, and the searches for lower electronic states (145 atoms): 481 s on one H100.", "HISS relaxation of the perfect supercell, and band edges in the primitive cell, in our DFT code (144 atoms): 49 s on one H200.", "r²SCAN in our DFT code: both charges' relaxations, the points of both curves, and the searches for lower electronic states (145 atoms): 1,695 s on 32 vCPUs (AMD EPYC 9755).", "r²SCAN relaxation of the perfect supercell, and band edges in the primitive cell, in our DFT code (144 atoms): 21 s on 32 vCPUs (AMD EPYC)."]}